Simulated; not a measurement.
{"formula": "La2ZnRhO6", "space_group": "P2_1/c", "property": "effective masses", "method": {"name": "r²SCAN without spin–orbit coupling or phonons, as the bare bands' conductivity masses, averaged over each edge's carriers at 300 K", "program": "The DFT code and BoltzTraP2 26.3.1", "known_error": "Our tests don't cover masses that fail their checks, or that are from a gap under 0.1 eV."}, "notes": ["Carrier masses, by BoltzTraP2 on the DFT code's bands in r²SCAN without spin–orbit coupling, whose gap is 0.07 eV. They are averaged over the carriers in all of a band edge's valleys at 300 K, with one relaxation time. Below, k is in the reciprocal axes of the conventional cell. The figures in these notes are only a guide, and aren't given as values.", "The remaining notes are on the crystal's structure and ground state.", "r²SCAN can choose the wrong magnetic order, or give one to a crystal that really has none."], "caution": "Some of these results are doubtful; see the notes after them.", "values": {"electron_mass_mₑ": null, "hole_mass_mₑ": null}, "structure": {"cell": {"a": 5.586, "b": 5.672, "c": 9.612, "beta": 125.11}, "sites": [["La", "4e", 0.2369, 0.0472, 0.7486], ["Zn", "2a", 0, 0, 0], ["Rh", "2d", 0.5, 0, 0.5], ["O", "4e", 0.1604, 0.2066, 0.4527], ["O", "4e", 0.2572, 0.7152, 0.4559], ["O", "4e", 0.3394, 0.0187, 0.2549]], "relaxed_in": "r²SCAN", "starting_structure": "a measured one from the Crystallography Open Database"}, "ground_state": {"method": "r²SCAN", "program": "dft", "energy_above_hull_meV_per_atom": 0, "magnetic_order": "ferromagnetic", "kind_of_order_is_decided_in_this_method": false}, "notes_on_the_results": {"notes": ["Electrons, whose edge lies at the zone-boundary point k = (0.5, 0, 0): 1.05 mₑ at 5° from c, 2.56 at 5° from the normal to the bc plane and 4.26 along b, with a harmonic mean of 1.90. Their density-of-states mass, that of one band with both spins which would hold as many carriers as all their valleys do, is 1.22 mₑ. At the edge's own wavevector, the next band of its spin lies 0.40 eV higher. Among the states within 0.1 eV of the edge, that vertical distance falls to about 0.14 eV. The other spin's edge lies about 1.87 eV higher.", "Holes, whose edge lies at the zone-boundary point k = (0.5, 0.5, 0): 3.55 mₑ along b, 4.42 at 6° from the normal to the bc plane and 6.96 at 6° from c, with a harmonic mean of 4.61. Their density-of-states mass, that of one band with both spins which would hold as many carriers as all their valleys do, is 4.48 mₑ. Two bands of one spin meet at the edge. The other spin's edge lies about 0.15 eV lower.", "With a gap under 0.1 eV the masses are unsure, since a slight error in the levels could close it, or change a light mass greatly.", "The remaining notes are on the crystal's structure and ground state.", "The magnetic order is undecided, since the lowest states are too close to rank with confidence.", "The gap depends on the order: in r²SCAN and on the same k-points, another state, with opposed spins and no net moment, has a gap of 0.30 eV.", "Without a U, the gap in r²SCAN of a compound with moments on an open d shell can be several times too narrow.", "The ground state leaves out spin–orbit coupling, which is strong on Rh, and can change or remove the moments, and with them the order and any gap."]}, "run_times": {"this_property": ["r²SCAN single point with band energies, 6 runs (20 atoms, 448 k-points, spin-polarised): from 93 s (bands at 1 k-point) to 2.2 min (bands at 289 k-points) on 16 vCPUs (AMD EPYC), summing to 12 min.", "BoltzTraP2, band interpolation and Boltzmann transport (20 atoms, 10 bands, 572 irreducible k-points): 8 s on 4 vCPUs (AMD EPYC).", "Together these used 3.1 vCPU-hours."]}}